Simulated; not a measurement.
{"material": "amorphous Si₆₃Ta₂₆Al₁₁ oxynitride with 39% N", "family": "silicate, aluminate and oxynitride glasses", "design": {"Al": 11, "Mg": 0, "Sr": 0, "La": 0, "Y": 0, "Sc": 0, "Ta": 26, "Ti": 0, "nitrogen": 39}, "nominal_atomic_percent": {"Si": 23.02, "Ta": 9.5, "Al": 4.02, "O": 38.71, "N": 24.75}, "method": "A learned potential (a NEP fitted to r²SCAN) cooled 16 melts of about 400 atoms from 3921 K at 7 K/ps in LAMMPS. Anions were kept from pairing in the melts, and any percentage of N in the name is of the anions. The densities and neighbours are the potential's, at 300 K, over the 16 that stayed amorphous. The mean coordination counts the anions around a cation, which lie within 2.4 Å of Al, 2.1 Å of Si and 2.6 Å of Ta, or 0.1 Å more for nitrogen. The neighbours are counted in the same way. The rest are means over small cells, which the potential quenched faster. r²SCAN in the DFT code relaxed the atoms without spin, in a cell whose volume the potential had set, and HSE06 was run on the result. A gap lies between a cell's highest filled and lowest empty levels at Γ, so tail and defect states count. The formation energy is from the elements' crystals and O₂ and N₂ molecules, with no correction. The quench is many orders of magnitude faster than any real melt's, and the glass has no hydrogen or pores, so a deposited film may be denser or lighter. This composition may crystallise, unmix or lose nitrogen when it is really melted.", "check_against_measurements": {"summary": "This method's density was compared with 56 measurements on bulk silicate, aluminate and oxynitride glasses, of which 23 were new after the potential's last refit. It was 4% low on average and 11% low at worst, in the only glass with Ta, and a change between two glasses was off by 3.7% (root mean square). Only one glass had Ti, and every one with nitrogen also had Mg, Sr, Sc, Y or La. The number density is the same quantity over the known mean mass, so it has the same errors. No deposited film was compared, and nor was any gap, formation energy or coordination number.", "properties": {"density": {"bar": "met", "least_change_taken_as_resolved": "8%"}, "number density": {"bar": "met", "least_change_taken_as_resolved": "8%"}}}, "density_g_per_cm3": {"mean": 4.241, "standard_error": 0.013}, "atoms_per_nm3": {"mean": 74.223, "standard_error": 0.239}, "mean_coordination": {"mean": 4.293, "standard_error": 0.01}, "formation_energy_ev_per_atom": {"mean": -2.099, "standard_error": 0.015}, "r2scan_gap_ev": {"mean": 2.44, "standard_error": 0.268}, "hse06_gap_ev": {"mean": 3.333, "standard_error": 0.279}, "each_glass_density_g_per_cm3": [4.239, 4.296, 4.207, 4.346, 4.301, 4.222, 4.286, 4.207, 4.263, 4.191, 4.264, 4.263, 4.242, 4.164, 4.182, 4.189], "neighbours": {"Al": {"O": {"number": 2.626, "distance_angstrom": 1.802}, "N": {"number": 1.525, "distance_angstrom": 1.898}}, "Si": {"O": {"number": 2.156, "distance_angstrom": 1.639}, "N": {"number": 1.846, "distance_angstrom": 1.732}}, "Ta": {"O": {"number": 2.477, "distance_angstrom": 2.002}, "N": {"number": 2.581, "distance_angstrom": 2.029}}}, "small_cells": {"asked": 6, "relaxed": 6, "with_hse06": 6, "whose_relaxation_ended_early": 0, "with_crystalline_order": 0}, "run_times": ["a learned potential's quench at 7 K/ps in LAMMPS, 4 melts to a run, 4 runs (397 to 402 atoms): 3,692 to 4,019 s each on 4 vCPUs (AMD EPYC).", "a learned potential's quench of 6 small cells in LAMMPS (82 atoms): 225 s on 4 vCPUs (AMD EPYC).", "r²SCAN relaxation, 6 runs (77 to 82 atoms): 32 to 87 s each on 16 vCPUs (Intel Xeon).", "r²SCAN single point, 6 runs (77 to 82 atoms): 9 to 14 s each on 16 vCPUs (Intel Xeon).", "HSE06 single point, 6 runs (77 to 82 atoms): 16 to 30 s each on 16 vCPUs (AMD EPYC, Intel Xeon)."]}